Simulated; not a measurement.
{"formula": "Ag2PbPuCl8", "space_group": "P-1", "property": "altermagnetism and spin splitting", "method": {"name": "r²SCAN+U (U = 1 eV on Pu)", "program": "dft", "known_error": "Its classing of a given order agreed with a second analysis for all 137 antiferromagnets in our tests, so it is as sure as the calculated order and structure."}, "notes": ["These values belong to the calculated collinear order, which may well not be the real one, and another order would have others.", "In the calculated order, spins are opposed in all of the Pu–Pu pairs at 6.25 Å and in none at 6.46 Å. The real crystal's pattern can be another.", "The values leave out spin–orbit coupling.", "The remaining notes are on the crystal's structure and ground state.", "The moments on plutonium are the spins alone, without the orbital moment, which opposes the spin and is usually as large or larger. The real moments on plutonium, and their order, may be quite different, or they may vanish. With five 5f electrons plutonium's real moment is about 1 μB at most, and with six it is zero, so a larger spin here doesn't mean a larger real moment.", "r²SCAN+U can choose the wrong magnetic order, or give one to a crystal that really has none."], "caution": "The crystal's structure or ground state is in some doubt; see the notes after the results.", "structure": {"cell": {"a": 6.246, "b": 6.456, "c": 8.475, "alpha": 91.28, "beta": 92.05, "gamma": 91.75}, "sites": [["Ag", "2i", 0.4717, 0.4809, 0.7619], ["Pb", "1a", 0, 0, 0], ["Pu", "1b", 0, 0, 0.5], ["Cl", "2i", 0.2188, 0.8259, 0.2757], ["Cl", "2i", 0.235, 0.8434, 0.7305], ["Cl", "2i", 0.2674, 0.3226, 0.5092], ["Cl", "2i", 0.2764, 0.3489, 0.018]], "relaxed_in": "r²SCAN+U (U = 1 eV on Pu)", "starting_structure": "a calculated one from the Alexandria database"}, "values": {"is_altermagnet": false, "largest_spin_moment_within_a_sphere_μB": 4.03}, "ground_state": {"method": "r²SCAN+U", "program": "dft", "energy_above_hull_meV_per_atom": 34, "magnetic_order": "antiferromagnetic", "kind_of_order_is_decided_in_this_method": false}, "notes_on_the_results": {"notes": ["It isn't an altermagnet, since a translation takes one spin's atoms to the other's, which makes the two spins' bands the same at every k-point. None of the orders that were searched is one.", "The remaining notes are on the crystal's structure and ground state.", "The magnetic order is undecided, since the lowest states are too close to rank with confidence."]}}